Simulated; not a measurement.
{"formula": "Ba2SrAl2Sb4", "space_group": "C2/m", "property": "Mössbauer parameters", "of": {"nucleus": "121Sb"}, "method": {"name": "r²SCAN+rVV10", "program": "dft", "known_error": "In our tests its isomer shifts missed 16 measured ones by 0.5 mm/s on average, and its quadrupole couplings missed 83 measured ones of various elements, three of them Sb's, by 10% in the median."}, "notes": ["The parameters are for atoms at rest. Velocities are for the γ ray of 37.13 keV. The coupling is eQVzz, for the ground level's tabulated quadrupole moment Q of −543 mb (Stone, IAEA, INDC(NDS)-0833, 2021). A site's number counts its element's sites in the structure's order.", "The isomer shift is against InSb, from the density at the nucleus by a straight line that is fitted to the measured shifts of 16 sites. In our tests that line put InSb itself at +0.47 mm/s, and not at zero. How well it ranks similar crystals hasn't been tested.", "Spin–orbit coupling is left out, which can move the gradients at and beside Sb. In our tests it moved some heavy elements' by next to nothing, and Bi's in Bi₂Se₃ by over half.", "Where the asymmetry is near 1, the signs and Vzz's axis say little."], "caution": "The crystal's structure or ground state is in some doubt; see the notes after the results.", "values": {"sites": {"Sb1": {"isomer_shift_mm_per_s": 0.78, "quadrupole_coupling_mm_per_s": 4.44, "Vzz_1e21_V_per_m2": -10.1, "asymmetry": 0.84, "Vzz_axis": "at 67° to its shortest bond (to Al)"}, "Sb2": {"isomer_shift_mm_per_s": 0.84, "quadrupole_coupling_mm_per_s": -10.0, "Vzz_1e21_V_per_m2": 22.8, "asymmetry": 0.17, "Vzz_axis": "towards a neighbouring Al"}}, "mean_isomer_shift_mm_per_s": 0.81}, "structure": {"cell": {"a": 17.129, "b": 4.473, "c": 8.34, "beta": 109.81}, "sites": [["Ba", "4i", 0.1258, 0, 0.5483], ["Sr", "2a", 0, 0, 0], ["Al", "4i", 0.3299, 0, 0.024], ["Sb", "4i", 0.2117, 0, 0.1875], ["Sb", "4i", 0.4753, 0, 0.2663]], "relaxed_in": "r²SCAN+rVV10", "starting_structure": "a calculated one from the Alexandria database"}, "ground_state": {"method": "r²SCAN+rVV10", "program": "dft", "energy_above_hull_meV_per_atom": 15, "magnetic_order": "none"}, "notes_on_the_results": {"notes": ["By Löwdin's projections, Sb1's valence shell holds 1.50 s and 3.78 p electrons, of which the p orbital along the axis of Vzz holds 1.33 electrons, and the two across it 1.23 each on average; Sb2's valence shell holds 1.48 s and 3.86 p electrons, of which the p orbital along the axis of Vzz holds 1.11 electrons, and the two across it 1.37 each on average. These counts move charge from anions to cations, so they compare only between sites with like neighbours, and to about 0.03 electron. In our tests such counts followed large changes of a gradient, but not always those of about 10%. In a few test crystals an s electron was worth about −19 mm/s of shift, and a p electron +1.", "The remaining notes are on the crystal's structure and ground state.", "In r²SCAN+rVV10, a gap as narrow as this crystal's is often half the real one, or less."]}, "run_times": {"this_property": ["r²SCAN+rVV10 single point with electric field gradients (9 atoms, 360 k-points): 13 s on 16 vCPUs (AMD EPYC).", "r²SCAN+rVV10 single point (9 atoms, 360 k-points): 21 s on 16 vCPUs (AMD EPYC).", "Together these used 9.1 vCPU-minutes."]}}